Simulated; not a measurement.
{"material": "amorphous Si₆₉Zr₁₈Al₁₃ oxynitride with 58% N", "family": "silicate glasses and oxynitrides", "design": {"base": "Si", "second": "Zr", "second_percent": 18, "third": "Al", "third_percent": 13, "fourth": null, "fourth_percent": 0, "nitrogen": 58}, "nominal_atomic_percent": {"Al": 5.2, "N": 34.8, "O": 25.2, "Si": 27.6, "Zr": 7.2}, "method": "One cell of this glass, which learned potentials quenched from the melt and DFT then relaxed. One cell's values scatter about the glass's. Springs kept the hot anions from pairing. So fast a quench leaves more disorder than a real glass has, and the composition may really crystallise or unmix. VASP then calculated the cells in r²SCAN+rVV10 at one k-point, without spin. A cell counts as relaxed if no force is over 0.15 eV/Å. A learned potential proposes how the ions follow a strain or a field, and directions in which it slides are pinned. That can leave one cell's modulus a fifth too high. The moduli are Voigt's averages, an upper bound. Neighbours are counted within 1.32 times the cation's usual distance to its three nearest anions, and their means are over the cations. The mean bond length averages each kind of bond's median. The formation energy is from the elements' crystals and molecules, whose runs had their own cutoff and k-meshes, with no correction. The electrons' responses are plain r²SCAN's. The spectrum is of independent electrons on a finer mesh, with the empty bands raised by HSE06's shift. Tauc's line is fitted where α is 30,000 to 200,000 per cm, and no gap is given where it ends well below the cells' lowest transitions. The index is at 633 nm, from ε∞ in a finite field, with that spectrum's dispersion.", "check_against_measurements": {"summary": "Against measurements on dense films and bulk glasses of oxides and oxynitrides, this method's mean error, and its root-mean-square error in a change, were: density 1% low and 5% (45 cases); Young's modulus 18% low and 21% (29 cases); index 1% high and 3% (34 cases); dielectric constant κ 3% low and 37% (76 cases); Tauc gap 13% low and 23% (31 cases, and 1 with no value). Over amorphous materials of all sorts, they were 1% high and 2% for 50 bond lengths, and 1% high and 13% for 53 coordination numbers. No formation energy or thermal conductivity was compared.", "properties": {"density": {"bar": "met", "least_change_taken_as_resolved": "12%"}, "Young's modulus": {"bar": "missed, with an error in a change of 21% (23% among films), against a bar of 11% and 64% for predicting no change", "least_change_taken_as_resolved": "26%"}, "refractive index": {"bar": "missed, with an error in a change of 4.1% among films, against a bar of 3.5% and 19% for predicting no change", "least_change_taken_as_resolved": "7%"}, "dielectric constant κ": {"bar": "missed, with an error in a change of 37% (45% among films), against a bar of 15% and 90% for predicting no change", "least_change_taken_as_resolved": "57%"}, "Tauc gap": {"bar": "missed, with an error in a change of 23%, against a bar of 9% and 39% for predicting no change", "least_change_taken_as_resolved": "26%"}, "mean bond length": {"bar": "missed, with an error in a change of 2.7% among films, against a bar of 2% and 22% for predicting no change", "least_change_taken_as_resolved": "4%"}, "mean coordination number": {"bar": "missed, with an error in a change of 13% (15% among films), against a bar of 10% and 69% for predicting no change", "least_change_taken_as_resolved": "17%"}}}, "atoms_in_the_cell": {"Al": 5, "N": 35, "O": 25, "Si": 28, "Zr": 7}, "density_g_per_cm3": 3.359, "youngs_modulus_gpa": 162.799, "mean_coordination": 4.225, "mean_bond_length_angstrom": 1.821, "formation_energy_ev_per_atom": -1.919, "bulk_modulus_gpa": 115.793, "shear_modulus_gpa": 64.313, "failures": [], "structure_from_the_learned_potential": {"cubic_cell_side_angstrom": 10.695, "positions_angstrom": {"Al": [[2.474, 5.756, 7.62], [2.018, 7.3, 10.342], [9.659, 6.111, 0.237], [0.391, 0.176, 5.071], [7.678, 4.2, 6.218]], "N": [[4.482, 10.244, 0.634], [1.4, 2.344, 10.58], [1.416, 1.643, 4.97], [2.513, 4.256, 8.763], [3.292, 1.566, 2.19], [3.643, 9.839, 8.438], [2.613, 6.251, 0.919], [8.637, 6.415, 1.721], [6.286, 8.576, 6.24], [7.143, 5.176, 7.67], [5.478, 10.288, 2.878], [1.397, 9.442, 5.666], [7.188, 0.26, 0.612], [6.16, 0.282, 7.947], [9.055, 6.972, 6.951], [7.746, 7.753, 3.629], [0.099, 4.704, 0.628], [1.984, 9.164, 10.509], [0.098, 9.585, 8.638], [1.441, 2.03, 7.611], [0.459, 2.755, 2.614], [10.133, 6.739, 4.595], [5.827, 6.043, 2.396], [4.222, 3.182, 0.078], [9.373, 1.939, 1.049], [0.031, 8.083, 2.66], [10.206, 0.157, 3.352], [6.652, 7.809, 8.723], [8.799, 0.829, 9.075], [4.206, 6.801, 7.473], [5.441, 5.508, 9.888], [6.834, 2.825, 9.55], [6.788, 4.319, 4.585], [9.922, 9.953, 0.628], [9.531, 4.316, 6.014]], "O": [[0.149, 7.475, 10.559], [2.501, 3.913, 1.69], [5.022, 3.727, 7.951], [9.969, 0.464, 6.522], [3.817, 0.962, 6.409], [8.313, 9.478, 7.501], [4.21, 4.4, 3.32], [8.647, 6.153, 9.596], [5.091, 6.412, 4.962], [1.16, 5.497, 3.081], [6.523, 2.983, 2.192], [8.547, 2.298, 3.738], [10.426, 3.51, 8.742], [2.813, 9.832, 3.218], [4.033, 8.851, 5.418], [3.042, 3.419, 5.636], [6.085, 1.775, 4.582], [1.068, 5.836, 6.517], [7.836, 10.279, 4.917], [2.34, 7.441, 4.173], [6.624, 8.33, 1.164], [7.897, 2.448, 7.069], [3.9, 1.691, 8.897], [1.869, 7.16, 8.581], [4.19, 7.844, 10.062]], "Si": [[7.361, 1.633, 8.407], [3.89, 10.676, 2.281], [6.1, 9.844, 1.314], [9.773, 1.79, 2.796], [10.348, 9.648, 2.248], [5.136, 6.965, 8.99], [8.81, 0.593, 0.149], [2.625, 8.979, 4.599], [2.827, 2.491, 0.845], [4.403, 0.544, 7.891], [6.252, 4.374, 8.843], [10.156, 5.885, 6.15], [6.988, 2.838, 3.765], [0.084, 2.987, 0.924], [0.897, 6.969, 3.717], [4.904, 7.527, 6.086], [5.498, 5.25, 3.9], [3.91, 3.337, 9.051], [6.705, 9.248, 7.782], [3.608, 9.418, 10.109], [1.459, 5.194, 1.494], [0.298, 9.116, 10.258], [9.248, 7.108, 3.125], [2.458, 2.031, 6.263], [7.97, 6.562, 8.225], [9.545, 10.447, 7.954], [1.283, 3.058, 8.965], [7.087, 7.095, 2.135]], "Zr": [[10.131, 2.655, 6.948], [1.863, 8.995, 7.68], [8.304, 8.386, 5.477], [2.365, 3.044, 3.699], [5.959, 10.538, 4.881], [6.007, 2.048, 0.591], [4.397, 5.205, 1.143]]}}, "structure_relaxed_by_dft": {"cubic_cell_side_angstrom": 10.66, "positions_angstrom": {"Al": [[2.476, 5.746, 7.604], [2.048, 7.297, 10.336], [9.635, 6.098, 0.227], [0.38, 0.175, 5.043], [7.671, 4.178, 6.192]], "N": [[4.486, 10.267, 0.614], [1.38, 2.329, 10.558], [1.334, 1.694, 4.996], [2.49, 4.251, 8.745], [3.259, 1.576, 2.214], [3.619, 9.801, 8.411], [2.604, 6.268, 0.982], [8.615, 6.4, 1.709], [6.278, 8.542, 6.214], [7.125, 5.164, 7.631], [5.451, 10.238, 2.867], [1.393, 9.408, 5.617], [7.172, 0.239, 0.6], [6.139, 0.279, 7.913], [9.032, 6.966, 6.936], [7.715, 7.728, 3.62], [0.105, 4.697, 0.62], [1.979, 9.158, 10.535], [0.127, 9.549, 8.594], [1.458, 1.999, 7.612], [0.435, 2.761, 2.616], [10.108, 6.749, 4.594], [5.81, 6.0, 2.387], [4.204, 3.162, 0.076], [9.332, 1.933, 1.047], [0.055, 8.044, 2.643], [10.178, 0.148, 3.334], [6.626, 7.792, 8.703], [8.768, 0.822, 9.041], [4.192, 6.798, 7.46], [5.416, 5.485, 9.86], [6.812, 2.814, 9.508], [6.76, 4.288, 4.571], [9.885, 9.912, 0.616], [9.518, 4.316, 5.962]], "O": [[0.161, 7.446, 10.521], [2.485, 3.907, 1.671], [4.998, 3.727, 7.914], [9.935, 0.443, 6.493], [3.795, 0.934, 6.366], [8.297, 9.437, 7.481], [4.181, 4.379, 3.306], [8.605, 6.122, 9.569], [5.057, 6.387, 4.938], [1.158, 5.441, 3.107], [6.476, 2.927, 2.187], [8.506, 2.264, 3.75], [10.37, 3.467, 8.667], [2.799, 9.794, 3.184], [4.032, 8.828, 5.391], [3.043, 3.408, 5.626], [6.029, 1.746, 4.574], [1.085, 5.862, 6.488], [7.809, 10.255, 4.906], [2.365, 7.394, 4.15], [6.576, 8.282, 1.148], [7.881, 2.441, 7.015], [3.893, 1.685, 8.862], [1.877, 7.144, 8.577], [4.154, 7.826, 10.051]], "Si": [[7.344, 1.636, 8.356], [3.875, 0.004, 2.272], [6.084, 9.803, 1.312], [9.73, 1.778, 2.793], [10.338, 9.608, 2.226], [5.118, 6.951, 8.977], [8.783, 0.584, 0.143], [2.627, 8.942, 4.561], [2.814, 2.477, 0.849], [4.385, 0.534, 7.858], [6.24, 4.361, 8.804], [10.13, 5.881, 6.135], [6.946, 2.805, 3.761], [0.069, 2.985, 0.924], [0.907, 6.941, 3.711], [4.901, 7.497, 6.069], [5.477, 5.217, 3.894], [3.89, 3.331, 9.016], [6.688, 9.216, 7.754], [3.583, 9.414, 10.086], [1.447, 5.191, 1.501], [0.309, 9.084, 10.22], [9.221, 7.08, 3.116], [2.448, 2.019, 6.253], [7.944, 6.545, 8.199], [9.524, 10.411, 7.932], [1.262, 3.038, 8.945], [7.065, 7.06, 2.125]], "Zr": [[10.149, 2.629, 6.842], [1.865, 8.95, 7.619], [8.322, 8.373, 5.448], [2.31, 3.097, 3.702], [5.918, 10.478, 4.873], [5.98, 2.009, 0.567], [4.372, 5.191, 1.141]]}}, "run_times": ["melt and quench on the learned potential PET-MAD-S 1.6 (with VASP's single points, to correct its pressure), 6 runs (95 to 100 atoms): 6,483 to 7,490 s each on 4 vCPUs (AMD EPYC).", "r²SCAN+rVV10 relaxation in VASP, 6 runs (95 to 100 atoms): 289 to 513 s each on 16 vCPUs (AMD EPYC, Intel Xeon).", "r²SCAN response to a field in VASP, 4 runs (95 to 100 atoms): 971 to 1,748 s each on 16 vCPUs (AMD EPYC, Intel Xeon).", "r²SCAN+rVV10 force constants in VASP, 4 runs (95 to 100 atoms): 353 to 645 s each on 16 vCPUs (AMD EPYC, Intel Xeon).", "r²SCAN+rVV10 elastic constants in VASP, 6 runs (95 to 100 atoms): 498 to 906 s each on 16 vCPUs (AMD EPYC, Intel Xeon).", "HSE06 levels in VASP, 4 runs (95 to 100 atoms): 108 to 212 s each on 16 vCPUs (AMD EPYC, Intel Xeon).", "r²SCAN optical spectrum in VASP, 4 runs (95 to 100 atoms): 356 to 750 s each on 16 vCPUs (Intel Xeon)."]}